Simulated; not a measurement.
{"formula": "CrIr3", "space_group": "Pm-3m", "property": "phonon spectrum", "method": {"name": "harmonic phonons by finite displacements in r²SCAN", "program": "The DFT code for the forces and phonopy 4.13 for the interpolation, with our own scripts for the force constants and sums", "known_error": "In our tests on crystals that r²SCAN makes magnetic metals, the highest optical frequency at Γ, without any longitudinal shift, was typically 4% from the measured one and at worst 19% (12 crystals), but it gave a stable ferromagnet (hcp Co) a large imaginary mode in two programs."}, "notes": ["The force constants are from frozen waves at 4 distinct wavevectors, on a superlattice that is at least 7 Å across.", "The electrons are smeared by 0.15 eV, which weakens any anomaly that comes from the Fermi surface.", "On a superlattice under 10 Å across the displacements may be off by 5% or more, since it has few of the long waves on which they rest.", "The sums over the modes are given whether or not the crystal survives to each temperature, and leave out anharmonicity, thermal expansion, the electrons' part and the spins' part.", "The k-points can move a metal's low modes far: in our tests a denser mesh raised one by half in one metal, and made a large imaginary one real in another.", "An instability that the Fermi surface causes between the calculated wavevectors could be missed, as could a weak one to a uniform strain.", "The Debye temperature is that of a Debye spectrum with the same mean frequency, and can lie far from the usual one, which rests on the sound waves.", "The dispersion's lines are in the reciprocal axes of the conventional cell, and run from Γ up to the wave that doubles the primitive cell. A point with * is interpolated, which is least sure for the lowest branches, and can make a real mode imaginary. On a superlattice under 10 Å across, a low mode with * can be off by half or more, as one was in our test of HfVGe.", "The values leave out spin–orbit coupling.", "The remaining notes are on the crystal's structure and ground state.", "r²SCAN can give a metal moments that are too large, or that the real one lacks, and can choose the wrong order."], "structure": {"cell": {"a": 3.806}, "sites": [["Cr", "1a", 0, 0, 0], ["Ir", "3c", 0, 0.5, 0.5]], "relaxed_in": "r²SCAN", "starting_structure": "a calculated one from the Materials Project"}, "values": {"has_imaginary_modes": false, "highest_frequency_cm-1": 280, "optical_frequencies_at_gamma_cm-1": [128, 128, 128, 179, 179, 179, 195, 195, 195], "frequencies_at_zone_boundary_cm-1": {"R": [93, 93, 93, 118, 118, 146, 146, 146, 200, 200, 200, 229], "X": [102, 102, 134, 134, 154, 154, 175, 175, 194, 222, 222, 280], "M": [108, 136, 136, 146, 148, 148, 163, 168, 207, 240, 240, 249]}, "dispersion_cm-1": {"(ζ, 0, 0)": {"ζ = 0": [0, 0, 0, 128, 128, 128, 179, 179, 179, 195, 195, 195], "ζ = 1/8*": [39, 39, 61, 129, 129, 132, 178, 178, 182, 199, 199, 209], "ζ = 1/4*": [72, 72, 110, 131, 131, 142, 178, 178, 188, 209, 209, 240], "ζ = 3/8*": [94, 94, 133, 133, 143, 150, 176, 176, 193, 218, 218, 268], "ζ = 1/2": [102, 102, 134, 134, 154, 154, 175, 175, 194, 222, 222, 280]}, "(ζ, ζ, 0)": {"ζ = 0": [0, 0, 0, 128, 128, 128, 179, 179, 179, 195, 195, 195], "ζ = 1/8*": [55, 62, 76, 130, 130, 135, 177, 178, 185, 203, 210, 211], "ζ = 1/4*": [97, 103, 126, 132, 133, 149, 171, 176, 196, 223, 235, 236], "ζ = 3/8*": [114, 125, 135, 136, 144, 159, 161, 172, 204, 242, 242, 242], "ζ = 1/2": [108, 136, 136, 146, 148, 148, 163, 168, 207, 240, 240, 249]}, "(ζ, ζ, ζ)": {"ζ = 0": [0, 0, 0, 128, 128, 128, 179, 179, 179, 195, 195, 195], "ζ = 1/8*": [70, 70, 89, 129, 135, 135, 177, 177, 188, 212, 214, 214], "ζ = 1/4*": [105, 105, 123, 142, 145, 145, 164, 164, 206, 230, 232, 232], "ζ = 3/8*": [103, 103, 105, 133, 133, 152, 152, 153, 214, 216, 216, 223], "ζ = 1/2": [93, 93, 93, 118, 118, 146, 146, 146, 200, 200, 200, 229]}}, "density_of_states": {"bin_width_cm-1": 20, "percent_of_modes": [0, 0, 0, 1, 3, 13, 17, 19, 13, 3, 9, 16, 4, 1]}, "mean_frequency_cm-1": 166, "mean_frequency_by_element_cm-1": {"Cr": 229, "Ir": 145}, "debye_temperature_of_the_mean_frequency_K": 318, "widest_gap_cm-1": 0, "zero_point_energy_meV_per_atom": 30.8, "vibrational_free_energy_meV_per_atom": {"50 K": 31, "100 K": 28, "200 K": 10, "298 K": -18, "600 K": -149, "1000 K": -381}, "vibrational_entropy_J_per_K_mol_atoms": {"50 K": 2.1, "100 K": 9.7, "200 K": 23.2, "298 K": 32.3, "600 K": 49.2, "1000 K": 61.9}, "isochoric_heat_capacity_J_per_K_mol_atoms": {"50 K": 6.1, "100 K": 15.9, "200 K": 22.0, "298 K": 23.6, "600 K": 24.6, "1000 K": 24.8}, "isochoric_specific_heat_at_298_K_J_per_g_K": 0.15, "mean_on_site_force_constant_N_per_m": {"Cr": 162, "Ir": 250}, "rms_displacement_along_one_axis_at_298_K_Å": {"Cr": 0.056, "Ir": 0.047}, "rms_displacement_along_one_axis_at_0_K_Å": {"Cr": 0.038, "Ir": 0.025}}, "ground_state": {"method": "r²SCAN", "program": "dft", "energy_above_hull_meV_per_atom": 0, "magnetic_order": "ferromagnetic"}, "notes_on_the_results": {"notes": ["The zone's boundary is listed only where a wave doubles the cell. The softest mode there has 100% of its kinetic energy on Ir. Ir moves furthest.", "The spectrum has no gap wider than 6 cm⁻¹.", "The forces are those of its calculated ferromagnetic order at 0 K."]}, "run_times": {"this_property": ["r²SCAN single point (4 atoms, 3,456 k-points, spin-polarised): 19 s on 4 vCPUs (AMD EPYC).", "r²SCAN single point, 6 runs (spin-polarised): from 93 s (4 atoms, 3,456 k-points) to 5.3 min (8 atoms, 1,728 k-points) on 16 vCPUs (AMD EPYC), summing to 17 min.", "phonopy, phonon spectrum and thermal properties from given force constants (4 atoms): 2 s on 4 vCPUs (AMD EPYC).", "phonopy, phonon density of states from given force constants (4 atoms): 2 s on 4 vCPUs (AMD EPYC).", "phonopy, phonon dispersion from given force constants (4 atoms): 2 s on 4 vCPUs (AMD EPYC).", "Together these used 4.5 vCPU-hours."]}}